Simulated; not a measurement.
{"formula": "V2FeNi", "space_group": "P4/mmm", "property": "magnetic ground state among collinear orders", "method": {"name": "r²SCAN", "program": "dft", "known_error": "On metals of V to Ni other than oxides and halides in our tests, it told rightly whether a magnet has a net moment or is an antiferromagnet in 82 of 96, made strong magnets' net moments 14% too large on average, and gave moments to 13 of 22 that have no magnetic order. Its competing phases and elements may have used any of our builds. Put on one zero, their energies agreed within 0.13 meV per atom in nine of ten, but about one magnetic run in fifty ended in another state."}, "notes": ["The moments are spins alone, and a site's is that within a sphere whose radius is about 0.4 of its atom's shortest bond.", "The polarisation is averaged over about 0.1 eV.", "Moments that are too large can reverse the polarisation's sign, as they do in iron.", "r²SCAN puts the magnetic metals Cr, Fe and Co too low in energy beside many of their compounds, so one that has been made can seem unstable, most of all where that element is among its competing phases.", "In our tests r²SCAN made most magnetic metals' net moments too large, a few by over half. A weak moment can be several times too large, and even a large one may not be real."], "caution": "Some of these results are doubtful; see the notes after them.", "structure": {"cell": {"a": 4.065, "c": 3.017}, "sites": [["V", "2e", 0, 0.5, 0.5], ["Fe", "1a", 0, 0, 0], ["Ni", "1c", 0.5, 0.5, 0]], "relaxed_in": "r²SCAN", "starting_structure": "a calculated one from the Alexandria database"}, "values": {"magnetic_order": "ferrimagnetic", "kind_of_order_is_decided_in_this_method": true, "net_moment_μB_per_formula_unit": 1.69, "magnetisation_T": 0.4, "site_moments_μB": {"V": 1.45, "Fe": -2.34, "Ni": 0.52}, "spin_polarisation_at_fermi_level_percent": 21, "list_of_orders": [{"order": "the ground state's order (spins opposed in all of the Fe–V pairs at 2.53 Å, none of the V–V pairs at 2.88 Å and none of the Fe–Fe pairs at 3.00 Å)", "energy_meV_per_magnetic_atom": 0}, {"order": "spins opposed in 3/4 of the Fe–V pairs at 2.53 Å, half of the V–V pairs at 2.88 Å and none of the Fe–Fe pairs at 3.00 Å (1.0 μB on V)", "energy_meV_per_magnetic_atom": 54}, {"order": "spins opposed in half of the Fe–V pairs at 2.53 Å, half of the V–V pairs at 2.88 Å and none of the Fe–Fe pairs at 3.00 Å (0.6 μB on V)", "energy_meV_per_magnetic_atom": 89}]}, "ground_state": {"method": "r²SCAN", "program": "dft", "energy_above_hull_meV_per_atom": 119}, "notes_on_the_results": {"notes": ["By their coarse meshes of k-points, the list's energies can be several meV off.", "The crystal's relaxation moved far from the starting structure.", "Spins are opposed in all of the Fe–V pairs at 2.53 Å and in none of the Ni–V pairs at 2.53 Å.", "This is the lowest state found from 21 collinear starts. The list's distances and energies, per V or Fe or Ni atom, are from rougher runs with fewer k-points, on the structure relaxed from parallel spins. Some spins of a parallel start turned over by themselves, so there is no relaxed parallel state to compare with. The list leaves out further states, from +94 up."]}}